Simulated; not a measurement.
{"formula": "ZrS2", "space_group": "P-3m1", "property": "effective masses", "method": {"name": "r²SCAN+rVV10 without spin–orbit coupling or phonons, as the bare bands' conductivity masses, averaged over each edge's carriers at 300 K", "program": "The DFT code and BoltzTraP2 26.3.1", "known_error": "In our tests against HSE06 with spin–orbit coupling, r²SCAN's mean masses were 8% off for the electrons of 12 semiconductors and 13% off for the holes of nine, which were mostly too light."}, "notes": ["A carrier's mass is the harmonic mean over directions.", "The distance to the next band is the least at one k-point, among the states within 0.1 eV of the edge.", "Coordinates of k are in the reciprocal axes of the conventional cell.", "The remaining notes are on the crystal's structure and ground state.", "The gap in r²SCAN+rVV10 is typically 20 to 30% too narrow, by our tests."], "structure": {"cell": {"a": 3.674, "c": 5.86}, "sites": [["Zr", "1a", 0, 0, 0], ["S", "2d", "1/3", "2/3", 0.2462]], "relaxed_in": "r²SCAN+rVV10", "starting_structure": "a calculated one from the Materials Project"}, "values": {"electron_mass_mₑ": 0.73, "electron_masses_by_direction_mₑ": {"in the ab plane": 0.55, "along c": 2.0}, "electron_density_of_states_mass_mₑ": 2.1, "effective_density_of_conduction_states_at_300_K_per_cm3": 7.7e+19, "conduction_bottom_at": "L", "distance_to_the_next_conduction_band_eV": 2.15, "hole_mass_mₑ": 0.81, "hole_masses_by_direction_mₑ": {"in the ab plane": 2.7, "along c": 0.34}, "hole_density_of_states_mass_mₑ": 2.9, "effective_density_of_valence_states_at_300_K_per_cm3": 1.2e+20, "valence_top_at": "near k = (0.06, 0.03, 0)", "distance_to_the_next_valence_band_eV": 0.11}, "ground_state": {"method": "r²SCAN+rVV10", "program": "dft", "energy_above_hull_meV_per_atom": 0, "magnetic_order": "none"}, "run_times": {"this_property": ["r²SCAN+rVV10 single point with band energies, 6 runs (3 atoms, 144 k-points): from 4 s (bands at 94 k-points) to 10 s (bands at 320 k-points) on 4 vCPUs (Intel Xeon), summing to 39 s.", "BoltzTraP2, band interpolation and Boltzmann transport (3 atoms, 4 bands, 592 irreducible k-points): 13 s on 4 vCPUs (AMD EPYC).", "Together these used 3.5 vCPU-minutes."]}}